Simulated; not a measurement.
{"material": "amorphous Mg₀.₈Si₀.₂O₁.₂ on GaN", "family": "amorphous insulators on GaN and silicon carbide", "design": {"channel": "GaN", "host": "Mg", "guest": "Si", "share": 0.2, "nitrogen": 0}, "what": "one periodic stack of amorphous Mg₀.₈Si₀.₂O₁.₂ and GaN(0001), with two interfaces", "formula": "Ga120Mg48H18N120O81Si12", "method": "Quenched from the melt with the learned potential PET-MAD, and partly relaxed in r²SCAN with the channel's inner planes held. The barriers use this stack's line-up, HSE06 edges for the channel, and dielectric-dependent PBE0 edges for the vibrating glass. The channel is two mirrored halves, whose backs are capped with hydrogen and face each other across a gap.", "check_against_measurements": {"summary": "Barriers for holes were compared with 18 photoemission values from three groups, mostly of simple oxides on GaN. A change of insulator within one group's values was 0.63 eV off, against 1.03 eV for predicting no change, but among the metal oxides alone it was hardly better than predicting no change. Barriers for electrons failed the same check (1.6 eV off, no better than no change), and oxynitrides, the interface's own dipole and the other properties are unchecked.", "properties": {"barrier for holes": {"bar": "missed, with an error in a change of 0.63 eV, where 0.5 was allowed and predicting no change gives 1.03", "least_change_taken_as_resolved": "0.65 eV"}}, "failed": {"barrier for electrons": "an error in a change of 1.63 eV, against a bar of 0.50 and 1.60 for predicting no change"}}, "known_limit": "Against 12 measured cases on GaN and SiC, ten of this method's conduction edges were within about 0.8 eV, as often high as low. MgO's was about 3 eV too low, and that of an oxide of Al and Ti 1.5 eV too high. So a change in the barrier for electrons between insulators was no better than predicting none.", "caveats": ["By our own rule, a cell is partly crystallised if its cations' strongest Bragg peak is over half a perfect crystal's. Glassy ones have 0.15 to 0.4 of it, and some lie between.", "The hybrid's gaps of these glasses can miss those of real films by about 2 eV either way. Silica's is 9.9 eV against a measured 8.9 (Afanas'ev and Stesmans, 2000), and MgO's barriers on GaN are 2.3 eV for holes and 0.1 for electrons, against a measured 1.2 and 2.8 (Supardan and colleagues, 2019)."], "why_null": "On GaN, this method put the conduction edge about 3 eV too low for MgO, and 1.5 eV too high for an oxide of Al and Ti, so it gives no barrier for electrons for insulators like those.", "against_photoemission": "This very pair wasn't compared. In the check's MgO on GaN, the insulator's conduction edge over the channel's valence edge is 2.91 eV below one group's measured value, and the barrier for holes is 1.12 eV above one group's measured value. This design may miss by another amount.", "quench_ps": 13.8, "partly_crystallised": false, "strongest_bragg_peak_of_the_cations": 0.291, "barriers_ev": {"electrons": null, "holes": 2.179}, "r2scan_gap_at_one_k_point_ev": 2.026, "largest_force_left_ev_angstrom": 0.097, "structure_from_learned_potential": {"lattice_angstrom": [[9.567, 5.524, 0.0], [-9.567, 5.524, 0.0], [0.0, 0.0, 47.345]], "sites_fractional": [["Ga", 0.0004, 0.5063, 0.5928], ["Ga", 0.1633, 0.8339, 0.5942], ["Ga", 0.003, 0.0054, 0.5937], ["Ga", 0.1681, 0.3349, 0.5895], ["Ga", 0.3303, 0.6699, 0.5934], ["Ga", 0.3337, 0.1662, 0.5921], ["Ga", 0.5018, 0.5024, 0.5932], ["Ga", 0.6626, 0.8333, 0.5941], ["Ga", 0.5011, 0.0048, 0.5885], ["Ga", 0.6673, 0.3359, 0.5901], ["Ga", 0.8323, 0.6709, 0.5912], ["Ga", 0.8308, 0.1695, 0.5933], ["N", 0.1671, 0.6718, 0.5785], ["N", 0.3296, 0.9995, 0.5786], ["N", 0.1671, 0.1664, 0.5781], ["N", 0.336, 0.5044, 0.5793], ["N", 0.4998, 0.8349, 0.5795], ["N", 0.4979, 0.3341, 0.5794], ["N", 0.6655, 0.6703, 0.5787], ["N", 0.8327, 0.0008, 0.5814], ["N", 0.6692, 0.1708, 0.5767], ["N", 0.8319, 0.5047, 0.5783], ["N", 0.9992, 0.8378, 0.5798], ["N", 0.9991, 0.3355, 0.5798], ["Ga", 0.167, 0.6677, 0.5379], ["Ga", 0.3317, 0.9994, 0.5375], ["Ga", 0.1665, 0.1658, 0.5372], ["Ga", 0.3345, 0.5015, 0.5378], ["Ga", 0.5, 0.8325, 0.5378], ["Ga", 0.4994, 0.3335, 0.5377], ["Ga", 0.6664, 0.6672, 0.5377], ["Ga", 0.8332, 0.9998, 0.5387], ["Ga", 0.6677, 0.1675, 0.5366], ["Ga", 0.8337, 0.5009, 0.5374], ["Ga", 0.0006, 0.8342, 0.5381], ["Ga", 0.9992, 0.3337, 0.538], ["N", 0.0, 0.5, 0.5242], ["N", 0.1667, 0.8333, 0.5242], ["N", 0.0, 0.0, 0.5242], ["N", 0.1667, 0.3333, 0.5242], ["N", 0.3333, 0.6667, 0.5242], ["N", 0.3333, 0.1667, 0.5242], ["N", 0.5, 0.5, 0.5242], ["N", 0.6667, 0.8333, 0.5242], ["N", 0.5, 0.0, 0.5242], ["N", 0.6667, 0.3333, 0.5242], ["N", 0.8333, 0.6667, 0.5242], ["N", 0.8333, 0.1667, 0.5242], ["Ga", 0.0, 0.5, 0.4829], ["Ga", 0.1667, 0.8333, 0.4829], ["Ga", 0.0, 0.0, 0.4829], ["Ga", 0.1667, 0.3333, 0.4829], ["Ga", 0.3333, 0.6667, 0.4829], ["Ga", 0.3333, 0.1667, 0.4829], ["Ga", 0.5, 0.5, 0.4829], ["Ga", 0.6667, 0.8333, 0.4829], ["Ga", 0.5, 0.0, 0.4829], ["Ga", 0.6667, 0.3333, 0.4829], ["Ga", 0.8333, 0.6667, 0.4829], ["Ga", 0.8333, 0.1667, 0.4829], ["N", 0.1667, 0.6667, 0.4694], ["N", 0.3333, 1.0, 0.4694], ["N", 0.1667, 0.1667, 0.4694], ["N", 0.3333, 0.5, 0.4694], ["N", 0.5, 0.8333, 0.4694], ["N", 0.5, 0.3333, 0.4694], ["N", 0.6667, 0.6667, 0.4694], ["N", 0.8333, 1.0, 0.4694], ["N", 0.6667, 0.1667, 0.4694], ["N", 0.8333, 0.5, 0.4694], ["N", 0.0, 0.8333, 0.4694], ["N", 1.0, 0.3333, 0.4694], ["Ga", 0.1667, 0.6667, 0.428], ["Ga", 0.3333, 1.0, 0.428], ["Ga", 0.1667, 0.1667, 0.428], ["Ga", 0.3333, 0.5, 0.428], ["Ga", 0.5, 0.8333, 0.428], ["Ga", 0.5, 0.3333, 0.428], ["Ga", 0.6667, 0.6667, 0.428], ["Ga", 0.8333, 1.0, 0.428], ["Ga", 0.6667, 0.1667, 0.428], ["Ga", 0.8333, 0.5, 0.428], ["Ga", 0.0, 0.8333, 0.428], ["Ga", 1.0, 0.3333, 0.428], ["N", 0.0, 0.5, 0.4145], ["N", 0.1667, 0.8333, 0.4145], ["N", 0.0, 0.0, 0.4145], ["N", 0.1667, 0.3333, 0.4145], ["N", 0.3333, 0.6667, 0.4145], ["N", 0.3333, 0.1667, 0.4145], ["N", 0.5, 0.5, 0.4145], ["N", 0.6667, 0.8333, 0.4145], ["N", 0.5, 0.0, 0.4145], ["N", 0.6667, 0.3333, 0.4145], ["N", 0.8333, 0.6667, 0.4145], ["N", 0.8333, 0.1667, 0.4145], ["Ga", 0.0, 0.5, 0.3732], ["Ga", 0.1667, 0.8333, 0.3732], ["Ga", 0.0, 0.0, 0.3732], ["Ga", 0.1667, 0.3333, 0.3732], ["Ga", 0.3333, 0.6667, 0.3732], ["Ga", 0.3333, 0.1667, 0.3732], ["Ga", 0.5, 0.5, 0.3732], ["Ga", 0.6667, 0.8333, 0.3732], ["Ga", 0.5, 0.0, 0.3732], ["Ga", 0.6667, 0.3333, 0.3732], ["Ga", 0.8333, 0.6667, 0.3732], ["Ga", 0.8333, 0.1667, 0.3732], ["N", 0.1667, 0.6667, 0.3597], ["N", 0.3333, 1.0, 0.3597], ["N", 0.1667, 0.1667, 0.3597], ["N", 0.3333, 0.5, 0.3597], ["N", 0.5, 0.8333, 0.3597], ["N", 0.5, 0.3333, 0.3597], ["N", 0.6667, 0.6667, 0.3597], ["N", 0.8333, 1.0, 0.3597], ["N", 0.6667, 0.1667, 0.3597], ["N", 0.8333, 0.5, 0.3597], ["N", 0.0, 0.8333, 0.3597], ["N", 1.0, 0.3333, 0.3597], ["H", 0.3333, 1.0, 0.3381], ["H", 0.1667, 0.1667, 0.3381], ["H", 0.3333, 0.5, 0.3381], ["H", 0.5, 0.8333, 0.3381], ["H", 0.6667, 0.6667, 0.3381], ["H", 0.6667, 0.1667, 0.3381], ["H", 0.8333, 0.5, 0.3381], ["H", 0.0, 0.8333, 0.3381], ["H", 1.0, 0.3333, 0.3381], ["Ga", 0.0015, 0.495, 0.9972], ["Ga", 0.1653, 0.8274, 0.9979], ["Ga", 0.0005, 0.9986, 0.9996], ["Ga", 0.166, 0.3256, 0.0016], ["Ga", 0.3347, 0.6632, 0.0001], ["Ga", 0.3331, 0.1626, 0.0016], ["Ga", 0.5023, 0.4982, 0.9999], ["Ga", 0.67, 0.8371, 0.999], ["Ga", 0.5004, 0.9995, 0.0017], ["Ga", 0.6684, 0.3322, 0.0005], ["Ga", 0.833, 0.6652, 0.9981], ["Ga", 0.8348, 0.1666, 0.0014], ["N", 0.1661, 0.6628, 0.0124], ["N", 0.3311, 0.9924, 0.0136], ["N", 0.1665, 0.1607, 0.0151], ["N", 0.3356, 0.4967, 0.014], ["N", 0.5021, 0.8332, 0.0135], ["N", 0.5027, 0.3325, 0.0136], ["N", 0.6675, 0.668, 0.0126], ["N", 0.8346, 0.0004, 0.0136], ["N", 0.6676, 0.1664, 0.0143], ["N", 0.8352, 0.4986, 0.0123], ["N", 1.0, 0.8299, 0.0127], ["N", 0.9997, 0.3318, 0.0138], ["Ga", 0.1663, 0.6662, 0.0539], ["Ga", 0.3322, 0.9981, 0.0548], ["Ga", 0.1662, 0.1656, 0.0554], ["Ga", 0.3339, 0.4998, 0.0548], ["Ga", 0.5005, 0.8329, 0.0547], ["Ga", 0.5005, 0.3336, 0.0549], ["Ga", 0.6672, 0.667, 0.0542], ["Ga", 0.8337, 0.9998, 0.0548], ["Ga", 0.667, 0.1669, 0.0553], ["Ga", 0.8344, 0.5004, 0.054], ["Ga", 0.0003, 0.8328, 0.054], ["Ga", 0.0002, 0.3341, 0.0548], ["N", 0.0, 0.5, 0.0684], ["N", 0.1667, 0.8333, 0.0684], ["N", 0.0, 0.0, 0.0684], ["N", 0.1667, 0.3333, 0.0684], ["N", 0.3333, 0.6667, 0.0684], ["N", 0.3333, 0.1667, 0.0684], ["N", 0.5, 0.5, 0.0684], ["N", 0.6667, 0.8333, 0.0684], ["N", 0.5, 0.0, 0.0684], ["N", 0.6667, 0.3333, 0.0684], ["N", 0.8333, 0.6667, 0.0684], ["N", 0.8333, 0.1667, 0.0684], ["Ga", 0.0, 0.5, 0.1097], ["Ga", 0.1667, 0.8333, 0.1097], ["Ga", 0.0, 0.0, 0.1097], ["Ga", 0.1667, 0.3333, 0.1097], ["Ga", 0.3333, 0.6667, 0.1097], ["Ga", 0.3333, 0.1667, 0.1097], ["Ga", 0.5, 0.5, 0.1097], ["Ga", 0.6667, 0.8333, 0.1097], ["Ga", 0.5, 0.0, 0.1097], ["Ga", 0.6667, 0.3333, 0.1097], ["Ga", 0.8333, 0.6667, 0.1097], ["Ga", 0.8333, 0.1667, 0.1097], ["N", 0.1667, 0.6667, 0.1232], ["N", 0.3333, 1.0, 0.1232], ["N", 0.1667, 0.1667, 0.1232], ["N", 0.3333, 0.5, 0.1232], ["N", 0.5, 0.8333, 0.1232], ["N", 0.5, 0.3333, 0.1232], ["N", 0.6667, 0.6667, 0.1232], ["N", 0.8333, 1.0, 0.1232], ["N", 0.6667, 0.1667, 0.1232], ["N", 0.8333, 0.5, 0.1232], ["N", 0.0, 0.8333, 0.1232], ["N", 1.0, 0.3333, 0.1232], ["Ga", 0.1667, 0.6667, 0.1646], ["Ga", 0.3333, 1.0, 0.1646], ["Ga", 0.1667, 0.1667, 0.1646], ["Ga", 0.3333, 0.5, 0.1646], ["Ga", 0.5, 0.8333, 0.1646], ["Ga", 0.5, 0.3333, 0.1646], ["Ga", 0.6667, 0.6667, 0.1646], ["Ga", 0.8333, 1.0, 0.1646], ["Ga", 0.6667, 0.1667, 0.1646], ["Ga", 0.8333, 0.5, 0.1646], ["Ga", 0.0, 0.8333, 0.1646], ["Ga", 1.0, 0.3333, 0.1646], ["N", 0.0, 0.5, 0.1781], ["N", 0.1667, 0.8333, 0.1781], ["N", 0.0, 0.0, 0.1781], ["N", 0.1667, 0.3333, 0.1781], ["N", 0.3333, 0.6667, 0.1781], ["N", 0.3333, 0.1667, 0.1781], ["N", 0.5, 0.5, 0.1781], ["N", 0.6667, 0.8333, 0.1781], ["N", 0.5, 0.0, 0.1781], ["N", 0.6667, 0.3333, 0.1781], ["N", 0.8333, 0.6667, 0.1781], ["N", 0.8333, 0.1667, 0.1781], ["Ga", 0.0, 0.5, 0.2194], ["Ga", 0.1667, 0.8333, 0.2194], ["Ga", 0.0, 0.0, 0.2194], ["Ga", 0.1667, 0.3333, 0.2194], ["Ga", 0.3333, 0.6667, 0.2194], ["Ga", 0.3333, 0.1667, 0.2194], ["Ga", 0.5, 0.5, 0.2194], ["Ga", 0.6667, 0.8333, 0.2194], ["Ga", 0.5, 0.0, 0.2194], ["Ga", 0.6667, 0.3333, 0.2194], ["Ga", 0.8333, 0.6667, 0.2194], ["Ga", 0.8333, 0.1667, 0.2194], ["N", 0.1667, 0.6667, 0.2329], ["N", 0.3333, 1.0, 0.2329], ["N", 0.1667, 0.1667, 0.2329], ["N", 0.3333, 0.5, 0.2329], ["N", 0.5, 0.8333, 0.2329], ["N", 0.5, 0.3333, 0.2329], ["N", 0.6667, 0.6667, 0.2329], ["N", 0.8333, 1.0, 0.2329], ["N", 0.6667, 0.1667, 0.2329], ["N", 0.8333, 0.5, 0.2329], ["N", 0.0, 0.8333, 0.2329], ["N", 1.0, 0.3333, 0.2329], ["H", 0.3333, 1.0, 0.2545], ["H", 0.1667, 0.1667, 0.2545], ["H", 0.3333, 0.5, 0.2545], ["H", 0.5, 0.8333, 0.2545], ["H", 0.6667, 0.6667, 0.2545], ["H", 0.6667, 0.1667, 0.2545], ["H", 0.8333, 0.5, 0.2545], ["H", 0.0, 0.8333, 0.2545], ["H", 1.0, 0.3333, 0.2545], ["Mg", 0.548, 0.3643, 0.7977], ["O", 0.3154, 0.1571, 0.6325], ["O", 0.0217, 0.1808, 0.8182], ["O", 0.3591, 0.6643, 0.9621], ["O", 0.5127, 0.045, 0.6266], ["Mg", 0.6682, 0.6758, 0.9446], ["O", 0.59, 0.897, 0.7633], ["O", 0.2025, 0.2246, 0.6765], ["O", 0.2617, 0.6461, 0.7926], ["O", 0.2921, 0.4362, 0.7344], ["Si", 0.7777, 0.3164, 0.8426], ["Mg", 0.8151, 0.6858, 0.7702], ["Mg", 0.8461, 0.485, 0.7526], ["O", 0.384, 0.3883, 0.7826], ["O", 0.1163, 0.4999, 0.6782], ["O", 0.541, 0.5196, 0.6317], ["O", 0.884, 0.1991, 0.7012], ["O", 0.4626, 0.909, 0.8262], ["Mg", 0.8675, 0.0199, 0.9388], ["O", 0.1878, 0.9881, 0.8083], ["Mg", 0.2209, 0.822, 0.9199], ["O", 0.2438, 0.6146, 0.8663], ["O", 0.4125, 0.0851, 0.8721], ["O", 0.5067, 0.4907, 0.9596], ["Si", 0.6572, 0.1749, 0.6409], ["O", 0.6388, 0.7936, 0.6339], ["O", 0.0503, 0.1528, 0.7374], ["Mg", 0.0531, 0.5824, 0.8726], ["O", 0.0408, 0.0372, 0.634], ["O", 0.2446, 0.088, 0.7558], ["Mg", 0.2301, 0.2542, 0.7549], ["Mg", 0.9303, 0.2374, 0.7428], ["O", 0.8203, 0.1393, 0.7803], ["Si", 0.5367, 0.7915, 0.7349], ["Mg", 0.2827, 0.7324, 0.8357], ["O", 0.6487, 0.2927, 0.9601], ["Si", 0.0072, 0.6889, 0.7116], ["O", 0.8727, 0.3926, 0.8701], ["O", 0.7577, 0.905, 0.8191], ["Si", 0.9526, 0.2497, 0.8001], ["O", 0.8225, 0.713, 0.8112], ["Mg", 0.3513, 0.6389, 0.8986], ["O", 0.9715, 0.1949, 0.9104], ["O", 0.3102, 0.9008, 0.7707], ["O", 0.9968, 0.4886, 0.9582], ["Mg", 0.3505, 0.9075, 0.7164], ["Mg", 0.028, 0.783, 0.8142], ["Si", 0.8073, 0.8066, 0.8351], ["Mg", 0.7787, 0.8108, 0.7129], ["O", 0.5184, 0.381, 0.7132], ["O", 0.6565, 0.9292, 0.8813], ["O", 0.8179, 0.6845, 0.6317], ["Mg", 0.5209, 0.0041, 0.8924], ["O", 0.002, 0.6945, 0.6776], ["Mg", 0.1533, 0.6792, 0.6547], ["O", 0.8546, 0.6512, 0.7254], ["O", 0.4633, 0.148, 0.7923], ["Mg", 0.0151, 0.1321, 0.6965], ["O", 0.7889, 0.1578, 0.6314], ["Si", 0.3063, 0.1265, 0.8882], ["Mg", 0.0512, 0.541, 0.8041], ["O", 0.1611, 0.8507, 0.633], ["Mg", 0.5001, 0.8323, 0.9455], ["O", 0.2105, 0.1647, 0.8675], ["Mg", 0.631, 0.1314, 0.7613], ["Si", 0.1875, 0.1818, 0.6434], ["O", 0.3412, 0.8466, 0.6764], ["Mg", 0.1065, 0.0796, 0.8337], ["Si", 0.2998, 0.0345, 0.7818], ["O", 0.9657, 0.8895, 0.8492], ["O", 0.1661, 0.3243, 0.9639], ["O", 0.0815, 0.6716, 0.8349], ["O", 0.6959, 0.6756, 0.6779], ["Mg", 0.7812, 0.9446, 0.7784], ["O", 0.3732, 0.2595, 0.9091], ["Mg", 0.8356, 0.5096, 0.6489], ["Mg", 0.4806, 0.3094, 0.9448], ["Si", 0.6649, 0.6658, 0.6445], ["O", 0.8158, 0.1697, 0.9608], ["O", 0.5834, 0.6756, 0.7394], ["Mg", 0.6959, 0.5316, 0.7002], ["Mg", 0.4249, 0.8348, 0.7874], ["O", 0.667, 0.1514, 0.9158], ["Mg", 0.826, 0.2055, 0.8899], ["O", 0.6962, 0.7295, 0.8608], ["O", 0.5363, 0.015, 0.962], ["Mg", 0.0445, 0.3559, 0.9401], ["O", 0.8967, 0.3467, 0.8172], ["Mg", 0.4973, 0.111, 0.8338], ["O", 0.0362, 0.5669, 0.7258], ["Mg", 0.6127, 0.2642, 0.7082], ["Mg", 0.5095, 0.4787, 0.7489], ["Mg", 0.3644, 0.3952, 0.6969], ["O", 0.0321, 0.6957, 0.9033], ["O", 0.6248, 0.8738, 0.7065], ["O", 0.3139, 0.6635, 0.6318], ["O", 0.6498, 0.3299, 0.8298], ["Mg", 0.6461, 0.9564, 0.841], ["O", 0.0615, 0.3718, 0.7782], ["Si", 0.6686, 0.1614, 0.95], ["Mg", 0.9943, 0.8536, 0.6582], ["O", 0.6808, 0.8516, 0.9592], ["Mg", 0.2757, 0.4893, 0.7762], ["O", 0.9869, 0.643, 0.7787], ["O", 0.1486, 0.824, 0.9581], ["O", 0.6747, 0.4846, 0.7681], ["O", 0.3871, 0.5671, 0.6802], ["Mg", 0.2521, 0.5618, 0.7095], ["O", 0.1362, 0.832, 0.7252], ["O", 0.1903, 0.3177, 0.6282], ["O", 0.7772, 0.2965, 0.7409], ["O", 0.3948, 0.8338, 0.9115], ["O", 0.9987, 0.5373, 0.6296], ["Mg", 0.3448, 0.9844, 0.6493], ["O", 0.7, 0.1489, 0.8513], ["O", 0.5299, 0.073, 0.7255], ["Mg", 0.4571, 0.7572, 0.6637], ["O", 0.3377, 0.1519, 0.9637], ["O", 0.6827, 0.3269, 0.6292], ["O", 0.6125, 0.1505, 0.6734], ["Mg", 0.1646, 0.7159, 0.7577], ["Mg", 0.9705, 0.6378, 0.9435], ["O", 0.229, 0.4564, 0.9146], ["O", 0.0021, 0.0044, 0.9611], ["O", 0.3675, 0.7392, 0.7327], ["Mg", 0.6813, 0.069, 0.7008], ["Mg", 0.1682, 0.013, 0.9482], ["O", 0.8654, 0.8681, 0.7543], ["O", 0.9634, 0.9343, 0.6945], ["Mg", 0.2378, 0.4821, 0.6518], ["Si", 0.6828, 0.8013, 0.8906], ["O", 0.5541, 0.6877, 0.9097], ["Mg", 0.9919, 0.8464, 0.8907], ["Mg", 0.1769, 0.2788, 0.8984], ["O", 0.8182, 0.6514, 0.9593], ["O", 0.1902, 0.9841, 0.9063], ["Mg", 0.9319, 0.3951, 0.6947], ["Mg", 0.0531, 0.9704, 0.7358], ["O", 0.8288, 0.8564, 0.908], ["Mg", 0.33, 0.485, 0.9496], ["O", 0.7754, 0.4252, 0.686]]}, "structure_after_r2scan": {"lattice_angstrom": [[9.567, 5.524, 0.0], [-9.567, 5.524, 0.0], [0.0, 0.0, 47.345]], "sites_fractional": [["Ga", 0.0011, 0.5059, 0.5934], ["Ga", 0.1645, 0.8335, 0.5948], ["Ga", 0.0041, 0.0049, 0.5941], ["Ga", 0.1691, 0.3338, 0.5902], ["Ga", 0.3307, 0.669, 0.5941], ["Ga", 0.3348, 0.1659, 0.5927], ["Ga", 0.503, 0.502, 0.5935], ["Ga", 0.6632, 0.8324, 0.5946], ["Ga", 0.5022, 0.0047, 0.5891], ["Ga", 0.6683, 0.3354, 0.5909], ["Ga", 0.833, 0.6706, 0.5917], ["Ga", 0.8314, 0.1689, 0.5939], ["N", 0.1678, 0.6712, 0.5789], ["N", 0.3308, 0.9996, 0.579], ["N", 0.1684, 0.1659, 0.5785], ["N", 0.3367, 0.5036, 0.5797], ["N", 0.5005, 0.8345, 0.5799], ["N", 0.4991, 0.3337, 0.5797], ["N", 0.6664, 0.67, 0.5789], ["N", 0.8335, 0.0003, 0.5817], ["N", 0.6701, 0.1707, 0.5771], ["N", 0.8325, 0.5043, 0.5787], ["N", 0.0002, 0.8374, 0.5801], ["N", 0.0001, 0.3349, 0.5802], ["Ga", 0.1671, 0.6678, 0.5383], ["Ga", 0.3317, 0.9994, 0.5378], ["Ga", 0.1667, 0.1658, 0.5375], ["Ga", 0.3347, 0.5015, 0.5382], ["Ga", 0.5, 0.8325, 0.5382], ["Ga", 0.4995, 0.3335, 0.538], ["Ga", 0.6666, 0.6672, 0.5379], ["Ga", 0.8332, 0.9998, 0.539], ["Ga", 0.6678, 0.1676, 0.5369], ["Ga", 0.8337, 0.501, 0.5377], ["Ga", 0.0006, 0.8342, 0.5384], ["Ga", 0.9992, 0.3337, 0.5384], ["N", 0.0, 0.5, 0.5242], ["N", 0.1667, 0.8333, 0.5242], ["N", 0.0, 0.0, 0.5242], ["N", 0.1667, 0.3333, 0.5242], ["N", 0.3333, 0.6667, 0.5242], ["N", 0.3333, 0.1667, 0.5242], ["N", 0.5, 0.5, 0.5242], ["N", 0.6667, 0.8333, 0.5242], ["N", 0.5, 0.0, 0.5242], ["N", 0.6667, 0.3333, 0.5242], ["N", 0.8333, 0.6667, 0.5242], ["N", 0.8333, 0.1667, 0.5242], ["Ga", 0.0, 0.5, 0.4829], ["Ga", 0.1667, 0.8333, 0.4829], ["Ga", 0.0, 0.0, 0.4829], ["Ga", 0.1667, 0.3333, 0.4829], ["Ga", 0.3333, 0.6667, 0.4829], ["Ga", 0.3333, 0.1667, 0.4829], ["Ga", 0.5, 0.5, 0.4829], ["Ga", 0.6667, 0.8333, 0.4829], ["Ga", 0.5, 0.0, 0.4829], ["Ga", 0.6667, 0.3333, 0.4829], ["Ga", 0.8333, 0.6667, 0.4829], ["Ga", 0.8333, 0.1667, 0.4829], ["N", 0.1667, 0.6667, 0.4694], ["N", 0.3333, 1.0, 0.4694], ["N", 0.1667, 0.1667, 0.4694], ["N", 0.3333, 0.5, 0.4694], ["N", 0.5, 0.8333, 0.4694], ["N", 0.5, 0.3333, 0.4694], ["N", 0.6667, 0.6667, 0.4694], ["N", 0.8333, 1.0, 0.4694], ["N", 0.6667, 0.1667, 0.4694], ["N", 0.8333, 0.5, 0.4694], ["N", 0.0, 0.8333, 0.4694], ["N", 1.0, 0.3333, 0.4694], ["Ga", 0.1667, 0.6667, 0.428], ["Ga", 0.3333, 1.0, 0.428], ["Ga", 0.1667, 0.1667, 0.428], ["Ga", 0.3333, 0.5, 0.428], ["Ga", 0.5, 0.8333, 0.428], ["Ga", 0.5, 0.3333, 0.428], ["Ga", 0.6667, 0.6667, 0.428], ["Ga", 0.8333, 1.0, 0.428], ["Ga", 0.6667, 0.1667, 0.428], ["Ga", 0.8333, 0.5, 0.428], ["Ga", 0.0, 0.8333, 0.428], ["Ga", 1.0, 0.3333, 0.428], ["N", 0.0, 0.5, 0.4145], ["N", 0.1667, 0.8333, 0.4145], ["N", 0.0, 0.0, 0.4145], ["N", 0.1667, 0.3333, 0.4145], ["N", 0.3333, 0.6667, 0.4145], ["N", 0.3333, 0.1667, 0.4145], ["N", 0.5, 0.5, 0.4145], ["N", 0.6667, 0.8333, 0.4145], ["N", 0.5, 0.0, 0.4145], ["N", 0.6667, 0.3333, 0.4145], ["N", 0.8333, 0.6667, 0.4145], ["N", 0.8333, 0.1667, 0.4145], ["Ga", 0.0, 0.5, 0.3732], ["Ga", 0.1667, 0.8333, 0.3732], ["Ga", 0.0, 0.0, 0.3732], ["Ga", 0.1667, 0.3333, 0.3732], ["Ga", 0.3333, 0.6667, 0.3732], ["Ga", 0.3333, 0.1667, 0.3732], ["Ga", 0.5, 0.5, 0.3732], ["Ga", 0.6667, 0.8333, 0.3732], ["Ga", 0.5, 0.0, 0.3732], ["Ga", 0.6667, 0.3333, 0.3732], ["Ga", 0.8333, 0.6667, 0.3732], ["Ga", 0.8333, 0.1667, 0.3732], ["N", 0.1667, 0.6667, 0.3597], ["N", 0.3333, 1.0, 0.3597], ["N", 0.1667, 0.1667, 0.3597], ["N", 0.3333, 0.5, 0.3597], ["N", 0.5, 0.8333, 0.3597], ["N", 0.5, 0.3333, 0.3597], ["N", 0.6667, 0.6667, 0.3597], ["N", 0.8333, 1.0, 0.3597], ["N", 0.6667, 0.1667, 0.3597], ["N", 0.8333, 0.5, 0.3597], ["N", 0.0, 0.8333, 0.3597], ["N", 1.0, 0.3333, 0.3597], ["H", 0.3333, 1.0, 0.3381], ["H", 0.1667, 0.1667, 0.3381], ["H", 0.3333, 0.5, 0.3381], ["H", 0.5, 0.8333, 0.3381], ["H", 0.6667, 0.6667, 0.3381], ["H", 0.6667, 0.1667, 0.3381], ["H", 0.8333, 0.5, 0.3381], ["H", 0.0, 0.8333, 0.3381], ["H", 1.0, 0.3333, 0.3381], ["Ga", 0.0008, 0.4952, 0.9976], ["Ga", 0.1647, 0.8278, 0.998], ["Ga", 0.9997, 0.9989, 0.9997], ["Ga", 0.1648, 0.3258, 0.0017], ["Ga", 0.334, 0.6634, 0.0003], ["Ga", 0.3321, 0.1626, 0.0016], ["Ga", 0.5013, 0.4977, 0.0001], ["Ga", 0.6693, 0.8371, 0.9992], ["Ga", 0.4999, 0.9995, 0.002], ["Ga", 0.6676, 0.3317, 0.0005], ["Ga", 0.8323, 0.6651, 0.9984], ["Ga", 0.8338, 0.1666, 0.0015], ["N", 0.1657, 0.6632, 0.0125], ["N", 0.3308, 0.9928, 0.0136], ["N", 0.1659, 0.1612, 0.015], ["N", 0.3348, 0.4966, 0.014], ["N", 0.5016, 0.8333, 0.0136], ["N", 0.5022, 0.3321, 0.0136], ["N", 0.6666, 0.6677, 0.0126], ["N", 0.8341, 0.0008, 0.0136], ["N", 0.667, 0.1665, 0.0144], ["N", 0.8342, 0.4981, 0.0124], ["N", 0.9996, 0.8303, 0.0128], ["N", 0.9987, 0.3317, 0.0139], ["Ga", 0.1662, 0.6663, 0.054], ["Ga", 0.3322, 0.9981, 0.0548], ["Ga", 0.1661, 0.1657, 0.0553], ["Ga", 0.3339, 0.4997, 0.0548], ["Ga", 0.5005, 0.833, 0.0547], ["Ga", 0.5005, 0.3336, 0.0549], ["Ga", 0.6671, 0.6671, 0.0542], ["Ga", 0.8337, 0.9999, 0.0548], ["Ga", 0.6669, 0.167, 0.0554], ["Ga", 0.8342, 0.5003, 0.054], ["Ga", 0.0002, 0.8329, 0.054], ["Ga", 0.0, 0.334, 0.0548], ["N", 0.0, 0.5, 0.0684], ["N", 0.1667, 0.8333, 0.0684], ["N", 0.0, 0.0, 0.0684], ["N", 0.1667, 0.3333, 0.0684], ["N", 0.3333, 0.6667, 0.0684], ["N", 0.3333, 0.1667, 0.0684], ["N", 0.5, 0.5, 0.0684], ["N", 0.6667, 0.8333, 0.0684], ["N", 0.5, 0.0, 0.0684], ["N", 0.6667, 0.3333, 0.0684], ["N", 0.8333, 0.6667, 0.0684], ["N", 0.8333, 0.1667, 0.0684], ["Ga", 0.0, 0.5, 0.1097], ["Ga", 0.1667, 0.8333, 0.1097], ["Ga", 0.0, 0.0, 0.1097], ["Ga", 0.1667, 0.3333, 0.1097], ["Ga", 0.3333, 0.6667, 0.1097], ["Ga", 0.3333, 0.1667, 0.1097], ["Ga", 0.5, 0.5, 0.1097], ["Ga", 0.6667, 0.8333, 0.1097], ["Ga", 0.5, 0.0, 0.1097], ["Ga", 0.6667, 0.3333, 0.1097], ["Ga", 0.8333, 0.6667, 0.1097], ["Ga", 0.8333, 0.1667, 0.1097], ["N", 0.1667, 0.6667, 0.1232], ["N", 0.3333, 1.0, 0.1232], ["N", 0.1667, 0.1667, 0.1232], ["N", 0.3333, 0.5, 0.1232], ["N", 0.5, 0.8333, 0.1232], ["N", 0.5, 0.3333, 0.1232], ["N", 0.6667, 0.6667, 0.1232], ["N", 0.8333, 1.0, 0.1232], ["N", 0.6667, 0.1667, 0.1232], ["N", 0.8333, 0.5, 0.1232], ["N", 0.0, 0.8333, 0.1232], ["N", 1.0, 0.3333, 0.1232], ["Ga", 0.1667, 0.6667, 0.1646], ["Ga", 0.3333, 1.0, 0.1646], ["Ga", 0.1667, 0.1667, 0.1646], ["Ga", 0.3333, 0.5, 0.1646], ["Ga", 0.5, 0.8333, 0.1646], ["Ga", 0.5, 0.3333, 0.1646], ["Ga", 0.6667, 0.6667, 0.1646], ["Ga", 0.8333, 1.0, 0.1646], ["Ga", 0.6667, 0.1667, 0.1646], ["Ga", 0.8333, 0.5, 0.1646], ["Ga", 0.0, 0.8333, 0.1646], ["Ga", 1.0, 0.3333, 0.1646], ["N", 0.0, 0.5, 0.1781], ["N", 0.1667, 0.8333, 0.1781], ["N", 0.0, 0.0, 0.1781], ["N", 0.1667, 0.3333, 0.1781], ["N", 0.3333, 0.6667, 0.1781], ["N", 0.3333, 0.1667, 0.1781], ["N", 0.5, 0.5, 0.1781], ["N", 0.6667, 0.8333, 0.1781], ["N", 0.5, 0.0, 0.1781], ["N", 0.6667, 0.3333, 0.1781], ["N", 0.8333, 0.6667, 0.1781], ["N", 0.8333, 0.1667, 0.1781], ["Ga", 0.0, 0.5, 0.2194], ["Ga", 0.1667, 0.8333, 0.2194], ["Ga", 0.0, 0.0, 0.2194], ["Ga", 0.1667, 0.3333, 0.2194], ["Ga", 0.3333, 0.6667, 0.2194], ["Ga", 0.3333, 0.1667, 0.2194], ["Ga", 0.5, 0.5, 0.2194], ["Ga", 0.6667, 0.8333, 0.2194], ["Ga", 0.5, 0.0, 0.2194], ["Ga", 0.6667, 0.3333, 0.2194], ["Ga", 0.8333, 0.6667, 0.2194], ["Ga", 0.8333, 0.1667, 0.2194], ["N", 0.1667, 0.6667, 0.2329], ["N", 0.3333, 1.0, 0.2329], ["N", 0.1667, 0.1667, 0.2329], ["N", 0.3333, 0.5, 0.2329], ["N", 0.5, 0.8333, 0.2329], ["N", 0.5, 0.3333, 0.2329], ["N", 0.6667, 0.6667, 0.2329], ["N", 0.8333, 1.0, 0.2329], ["N", 0.6667, 0.1667, 0.2329], ["N", 0.8333, 0.5, 0.2329], ["N", 0.0, 0.8333, 0.2329], ["N", 1.0, 0.3333, 0.2329], ["H", 0.3333, 1.0, 0.2545], ["H", 0.1667, 0.1667, 0.2545], ["H", 0.3333, 0.5, 0.2545], ["H", 0.5, 0.8333, 0.2545], ["H", 0.6667, 0.6667, 0.2545], ["H", 0.6667, 0.1667, 0.2545], ["H", 0.8333, 0.5, 0.2545], ["H", 0.0, 0.8333, 0.2545], ["H", 1.0, 0.3333, 0.2545], ["Mg", 0.5459, 0.3596, 0.7976], ["O", 0.316, 0.1558, 0.6331], ["O", 0.0178, 0.1769, 0.8186], ["O", 0.3598, 0.6634, 0.9624], ["O", 0.5136, 0.0443, 0.6271], ["Mg", 0.6668, 0.6746, 0.9447], ["O", 0.5885, 0.8934, 0.7637], ["O", 0.2015, 0.2208, 0.6771], ["O", 0.2598, 0.6423, 0.7932], ["O", 0.29, 0.432, 0.7349], ["Si", 0.7747, 0.3129, 0.8428], ["Mg", 0.8121, 0.6808, 0.7705], ["Mg", 0.8441, 0.4808, 0.7528], ["O", 0.381, 0.3831, 0.7832], ["O", 0.1161, 0.4982, 0.6787], ["O", 0.5415, 0.5185, 0.632], ["O", 0.8824, 0.1956, 0.7017], ["O", 0.4591, 0.9051, 0.8268], ["Mg", 0.865, 0.0175, 0.9387], ["O", 0.1848, 0.9838, 0.8085], ["Mg", 0.2173, 0.8203, 0.9198], ["O", 0.24, 0.6118, 0.8668], ["O", 0.4091, 0.0829, 0.8723], ["O", 0.5047, 0.489, 0.9599], ["Si", 0.6579, 0.174, 0.6415], ["O", 0.6394, 0.7923, 0.6344], ["O", 0.0479, 0.1485, 0.7379], ["Mg", 0.0488, 0.579, 0.8726], ["O", 0.0417, 0.0355, 0.6344], ["O", 0.2426, 0.0839, 0.7561], ["Mg", 0.2278, 0.2498, 0.7554], ["Mg", 0.93, 0.2352, 0.7433], ["O", 0.818, 0.1361, 0.7805], ["Si", 0.5358, 0.7877, 0.7354], ["Mg", 0.2784, 0.7282, 0.8359], ["O", 0.6459, 0.29, 0.9602], ["Si", 0.0057, 0.6852, 0.7119], ["O", 0.8691, 0.3887, 0.8704], ["O", 0.7541, 0.9004, 0.8193], ["Si", 0.9499, 0.2464, 0.8003], ["O", 0.8182, 0.7074, 0.8116], ["Mg", 0.3498, 0.638, 0.8986], ["O", 0.969, 0.1932, 0.9107], ["O", 0.307, 0.8957, 0.7712], ["O", 0.9951, 0.4879, 0.9587], ["Mg", 0.3488, 0.9044, 0.717], ["Mg", 0.0241, 0.7787, 0.8142], ["Si", 0.8036, 0.8019, 0.8353], ["Mg", 0.7787, 0.8072, 0.7134], ["O", 0.5166, 0.3772, 0.7136], ["O", 0.6543, 0.9265, 0.8816], ["O", 0.8179, 0.6833, 0.6321], ["Mg", 0.5174, 0.0006, 0.8922], ["O", 0.0014, 0.6916, 0.6779], ["Mg", 0.1534, 0.6775, 0.6552], ["O", 0.8531, 0.6477, 0.7256], ["O", 0.4599, 0.143, 0.7926], ["Mg", 0.0131, 0.128, 0.6971], ["O", 0.7898, 0.1576, 0.6319], ["Si", 0.3024, 0.1245, 0.8881], ["Mg", 0.0484, 0.5377, 0.8042], ["O", 0.1632, 0.85, 0.6335], ["Mg", 0.4995, 0.8312, 0.9455], ["O", 0.2058, 0.1613, 0.8675], ["Mg", 0.6289, 0.1283, 0.7616], ["Si", 0.1878, 0.1798, 0.6439], ["O", 0.3411, 0.8439, 0.6771], ["Mg", 0.1029, 0.0755, 0.8335], ["Si", 0.2968, 0.0297, 0.782], ["O", 0.9619, 0.8857, 0.8494], ["O", 0.1639, 0.3257, 0.9641], ["O", 0.0773, 0.6679, 0.8351], ["O", 0.6949, 0.6726, 0.6783], ["Mg", 0.7799, 0.9414, 0.7787], ["O", 0.3686, 0.2568, 0.9092], ["Mg", 0.8363, 0.5085, 0.6497], ["Mg", 0.4783, 0.3077, 0.9445], ["Si", 0.6649, 0.6641, 0.645], ["O", 0.8135, 0.1684, 0.961], ["O", 0.5825, 0.672, 0.7402], ["Mg", 0.694, 0.5278, 0.7006], ["Mg", 0.423, 0.8311, 0.7878], ["O", 0.664, 0.1475, 0.9158], ["Mg", 0.823, 0.2016, 0.8898], ["O", 0.693, 0.7253, 0.8612], ["O", 0.5354, 0.0132, 0.9623], ["Mg", 0.0422, 0.356, 0.9399], ["O", 0.8939, 0.343, 0.8175], ["Mg", 0.4941, 0.1074, 0.834], ["O", 0.0343, 0.563, 0.7261], ["Mg", 0.6111, 0.2606, 0.7087], ["Mg", 0.5072, 0.4743, 0.7494], ["Mg", 0.3633, 0.3924, 0.6975], ["O", 0.0285, 0.6925, 0.9035], ["O", 0.6246, 0.8702, 0.707], ["O", 0.3142, 0.6615, 0.6323], ["O", 0.647, 0.3267, 0.8302], ["Mg", 0.6434, 0.9532, 0.8411], ["O", 0.0598, 0.3689, 0.7787], ["Si", 0.6665, 0.1592, 0.95], ["Mg", 0.9949, 0.8514, 0.6587], ["O", 0.6793, 0.8501, 0.9596], ["Mg", 0.274, 0.4855, 0.7767], ["O", 0.9842, 0.6392, 0.7789], ["O", 0.1459, 0.8232, 0.9583], ["O", 0.6726, 0.4796, 0.7682], ["O", 0.3877, 0.5651, 0.6808], ["Mg", 0.2514, 0.5587, 0.71], ["O", 0.1343, 0.8279, 0.7257], ["O", 0.1912, 0.3161, 0.6289], ["O", 0.776, 0.2925, 0.7412], ["O", 0.3919, 0.8322, 0.912], ["O", 0.9986, 0.536, 0.6302], ["Mg", 0.3463, 0.9828, 0.6501], ["O", 0.6971, 0.1455, 0.8516], ["O", 0.5287, 0.0689, 0.7259], ["Mg", 0.4574, 0.7552, 0.6644], ["O", 0.3355, 0.1512, 0.9638], ["O", 0.6832, 0.3261, 0.6299], ["O", 0.6128, 0.1483, 0.6739], ["Mg", 0.1624, 0.711, 0.758], ["Mg", 0.9679, 0.6364, 0.9437], ["O", 0.227, 0.4556, 0.9146], ["O", 0.0004, 0.0045, 0.9614], ["O", 0.367, 0.7359, 0.7331], ["Mg", 0.6802, 0.0651, 0.7012], ["Mg", 0.1656, 0.0121, 0.9482], ["O", 0.8642, 0.8642, 0.7549], ["O", 0.9635, 0.9308, 0.695], ["Mg", 0.2383, 0.4805, 0.6526], ["Si", 0.6805, 0.7985, 0.8907], ["O", 0.5522, 0.6864, 0.9101], ["Mg", 0.989, 0.8434, 0.8907], ["Mg", 0.1736, 0.2786, 0.8976], ["O", 0.8161, 0.6501, 0.9598], ["O", 0.1872, 0.9828, 0.9064], ["Mg", 0.9313, 0.3919, 0.695], ["Mg", 0.0515, 0.9665, 0.7363], ["O", 0.8261, 0.8533, 0.9083], ["Mg", 0.3286, 0.4841, 0.9494], ["O", 0.7744, 0.4219, 0.6865]]}, "definitions": "The barrier for holes is the channel's valence edge less the insulator's, and that for electrons is the insulator's conduction edge less the channel's. By our own rule, the glass's valence edge passes over one filled level for every 20 anions, which in oxides usually puts it 0.2 to 0.7 eV under the highest, and with nitrogen can put it further. Its conduction edge passes over up to as many empty levels that are spread over fewer than ten atoms.", "run_times": ["r²SCAN and HSE06 on the channel's crystal (4 atoms): 11 s on 16 vCPUs (Intel Xeon).", "melt, quench and vibrations of the glass with PET-MAD, 6 runs (132 atoms): 2,830 to 3,625 s each on 4 vCPUs (AMD EPYC).", "r²SCAN relaxation of the glass in the DFT code, 6 runs (132 atoms): 139 to 285 s each on 16 vCPUs (AMD EPYC, Intel Xeon).", "levels of the glass in the DFT code, once with HSE06 and twice with dielectric-dependent PBE0, 6 runs (132 atoms): 309 to 537 s each on 16 vCPUs (AMD EPYC, Intel Xeon).", "melt and quench of the insulator on the channel with PET-MAD, 10 runs (309 atoms): 783 to 2,295 s each on 16 vCPUs (AMD EPYC, Intel Xeon).", "r²SCAN relaxation of the stack in the DFT code, 10 runs (399 atoms): 324 to 617 s each on 16 vCPUs (AMD EPYC, Intel Xeon)."]}